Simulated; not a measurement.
{"what": "Modifying a surface, as before an etch: added F, on Ru(0001), with a quarter layer of O in hcp hollows (2×2)", "coverage": "8 F atoms in the cell, which is 7.9 per nm², or 1/2 for each (1×1) cell of the unreconstructed face", "series": "The coverage changes, through 4, 8, 12, 16 and 24 in the cell.", "method": "Plane-wave PAW DFT in our DFT code, with a smooth cutoff centred on 570 eV, a shifted 3×3 mesh, a dipole correction, and Gaussian smearing of 0.2 eV, extrapolated to zero. Slabs and gases were relaxed in r²SCAN+rVV10. RPBE and rev-vdW-DF2 are single points on the r²SCAN+rVV10 structures and lattice, and of those only rev-vdW-DF2 has dispersion. The cell keeps the untreated lattice, so a modified layer can be strained. Energies have no zero-point, thermal or spin–orbit terms, and none is a barrier. Each slab's energy had a search for lower electronic states, spin-polarised ones included. Each gas is the lowest of a few shapes, in each functional's own lowest spin, which needn't be the measured ground state.", "starting_surface": "Ru₆₄O₄, over 100.8 Å². The slab was cut from the bulk crystal, with 4 atomic layers. The lowest 2 are held at the bulk's places.", "search": "Basin hopping with short anneals, on the learned potentials PET-MAD-XS and PET-MAD-S (1.6), which have no spin, tried 10,506 structures, with the added atoms on the surface, in its bonds and beneath it. From the lowest, 200 more were tried on another learned potential. The lowest structures at a neighbouring coverage (after a further search) and with other added elements were also tried here, first on a learned potential. The surface's own atoms could move, but none was added or lost. A structure didn't count if a molecule had come off, if two like added atoms had bonded, if one lay among the held atoms, or if it stood over 6 Å above the starting top. DFT calculated 19 of them and relaxed 2, with PET-MAD-S choosing the optimiser's steps. DFT ranked them without spin, apart from the few that had a search for lower states, and then tried 10 of the others again with spin. The lowest in this cell needn't be the real surface's form, nor one that it can reach.", "known_errors": "This kind's check against measurements passed for structures, and missed for energies and levels. In r²SCAN+rVV10, 25 bond lengths of adatoms on metals, Si and Ge were off by a mean 1.3% (0.03 Å), and the commonest site was right in all 30 layers, though for I on Ni(100) the lowest structure was a rebuilt one, and not the measured overlayer. It overbound H, O, Cl and I on metals by a mean 12% of the bond to the free atom (0.41 eV in 14 cases, against a mark of 8%), and by 28% in the four with a halogen. On those 14, rev-vdW-DF2 erred by 12% and RPBE by 5%. They take the lowest calculated coverage, which can be below the measured one. In r²SCAN+rVV10, eight changes of a work function, ionisation energy or electron affinity were off by a mean 38% (0.51 eV, against a mark of 25%), and 11 of 12 measured signs were right. The largest error was 87% (2.6 eV), for O on diamond, where the search found a rebuilt layer that the real surface needn't have. Against nine measured enthalpies of reactions among main-group gases, the bare electronic energies were off by a mean 2% (0.16 eV) in r²SCAN+rVV10, 8% in RPBE, 5% in rev-vdW-DF2 and 2% in HSE06. Against four of tungsten's fluorides, which also lack spin–orbit coupling, r²SCAN+rVV10 overbound by a mean 7% (0.9 eV). Removal energies haven't been checked against measurements, and aren't etch rates. They can jump by several eV between coverages, with how well the hole heals. Of about 1,600 whose remaining atoms another calculation also reached, a fifth were over 10% lower with the rest in its lowest known form. RPBE's removal energies can be far below the others'. In one test each on Si, TiN and HfO₂, relaxing the slabs in RPBE at its own volume raised them by 1, 5 and 19% (up to 0.65 eV), which closed under a fifth of that difference. A second search, twice as hard and from another seed, ended over 0.05 eV a cell above or below the first in 3 of 78 plain overlayers, and in 33 of 76 rebuilt layers. Those 33 differed by a median 3% of the mean reaction energy (0.04 eV), and four by over 10%. On the same structures and one k-point, VASP differed from our DFT code by a mean 0.7% in both 173 reaction energies (0.01 eV) and 100 removal energies (0.03 eV).", "lowest_structure_in_r²SCAN+rVV10": "The added atoms lie on the surface, and break none of its back bonds.", "reaction_energies_eV (negative is downhill)": [{"reaction": "1/2 F₂(g) → F(surface)", "mean_from_the_starting_surface": {"r²SCAN+rVV10": -3.14, "RPBE": -2.52, "rev-vdW-DF2": -2.9}, "methods_on_its_sign": "they agree", "mean_from_4_to_8_in_the_cell": {"r²SCAN+rVV10": -3.11, "RPBE": -2.38, "rev-vdW-DF2": -2.83}}, {"reaction": "F(g) → F(surface)", "mean_from_the_starting_surface": {"r²SCAN+rVV10": -4.01, "RPBE": -3.49, "rev-vdW-DF2": -4.08}, "methods_on_its_sign": "they agree"}, {"reaction": "HF(g) → F(surface) + 1/2 H₂(g)", "mean_from_the_starting_surface": {"r²SCAN+rVV10": -0.33, "RPBE": 0.18, "rev-vdW-DF2": -0.19}, "methods_on_its_sign": "they disagree, though the two with dispersion agree"}], "taking_off_an_atom": {"about": "The energy to take one atom of the surface into the gas, alone or with ligands from within 5 Å. PET-MAD-S ranked up to 12 unlike atoms that have enough within that reach, mostly with only their own and the nearest others, and DFT relaxed what the easiest of those left behind. That had no further search, so each value is an upper bound on its reaction's energy in this cell. A lone atom was taken from a modified site. Bonds and moves are net changes, since a like atom can drop into the hole. Only these products were tried.", "from_this_surface": [{"leaves_as": "RuF(g)", "its_unpaired_electrons_in_r²SCAN+rVV10": 3, "energy_eV": {"r²SCAN+rVV10": 6.97, "RPBE": 5.52, "rev-vdW-DF2": 7.16}, "methods_on_the_sign": "they agree", "bonds_cut": {"Ru–Ru": 9}, "its_ligands": "It had 1 of its 1 ligand already.", "atoms_tried": 2, "largest_move_of_the_rest_Å": 0.06}, {"leaves_as": "RuO₂F₂(g)", "its_unpaired_electrons_in_r²SCAN+rVV10": 0, "energy_eV": {"r²SCAN+rVV10": 8.29, "RPBE": 4.79, "rev-vdW-DF2": 7.29}, "methods_on_the_sign": "they agree", "bonds_cut": {"Ru–O": 6, "Ru–Ru": 9, "Ru–F": 3}, "net_bonds_gained_by_the_rest": {"Ru–F": -2}, "its_ligands": "It had 1 of its 4 ligands, and took 3 from other atoms.", "atoms_tried": 2, "largest_move_of_the_rest_Å": 1.51}, {"leaves_as": "RuOF₄(g)", "its_unpaired_electrons_in_r²SCAN+rVV10": 0, "energy_eV": {"r²SCAN+rVV10": 8.05, "RPBE": 4.65, "rev-vdW-DF2": 7.08}, "methods_on_the_sign": "they agree", "bonds_cut": {"Ru–O": 3, "Ru–F": 9, "Ru–Ru": 9}, "its_ligands": "It had 1 of its 5 ligands, and took 4 from other atoms.", "atoms_tried": 2, "largest_move_of_the_rest_Å": 0.18}], "from_the_starting_surface": [{"leaves_as": "Ru(g)", "its_unpaired_electrons_in_r²SCAN+rVV10": 4, "energy_eV": {"r²SCAN+rVV10": 7.67, "RPBE": 6.69, "rev-vdW-DF2": 8.07}, "methods_on_the_sign": "they agree", "bonds_cut": {"Ru–Ru": 9}, "atoms_tried": 2, "largest_move_of_the_rest_Å": 0.06}]}, "the_modified_layer": {"about": "All in r²SCAN+rVV10, as means over each group. For the surface's own atoms, two numbers are the values before and after the modification. Bonds are judged by distance. A back bond joins two of the starting surface's atoms, other than H and terminal groups, and counts as broken once it's 25% longer or another atom has gone into it. ICOHP (more negative for a stronger covalent bond, and not a bond energy) and the bond order ICOBI come from our DFT code's own, still provisional projection, and compare only between bonds of the same elements. Bader's charges are left out where their basins are in doubt. Löwdin's depend on the projection, and show only trends.", "added_atoms": [{"atoms": "4 F, bonded to 1 Ru", "height_over_those_Å": 1.89, "Bader_charge_e": -0.57, "Löwdin_charge_e": -0.46, "F–Ru": {"length_Å": 1.893, "ICOHP_eV": -4.12, "ICOBI": 0.47}}, {"atoms": "4 F, bonded to 3 Ru, in an fcc hollow", "height_over_those_Å": 1.64, "Bader_charge_e": -0.59, "Löwdin_charge_e": -0.48, "F–Ru": {"length_Å": 2.197, "ICOHP_eV": -1.49, "ICOBI": 0.18}}], "lowest_and_highest_added_atom_over_the_starting_top_Å": [0.47, 0.69], "mean_distance_to_the_nearest_like_added_atom_Å": {"F": 3.12}, "the_surface's_atoms": [{"atoms": "16 Ru, bonded to 1 F of the added atoms", "rise_Å": -0.02, "Bader_charge_e": [0.18, 0.47], "change_of_Löwdin_charge_e": 0.24, "back_bonds_an_atom": {"before": 9.8, "kept": 9.8}, "kept_back_bonds": {"to": "O, Ru", "length_Å": [2.615, 2.606], "ICOHP_eV": [-1.64, -1.59], "ICOBI": [0.344, 0.332]}}], "broken_back_bonds_in_the_cell": 0}, "levels_eV": {"work_function_before_and_after": {"r²SCAN+rVV10": [5.29, 7.36], "RPBE": [5.0, 6.91], "rev-vdW-DF2": [5.44, 7.29]}, "its_change": {"r²SCAN+rVV10": 2.07, "RPBE": 1.91, "rev-vdW-DF2": 1.85}}, "other_structures": {"others_that_r²SCAN+rVV10_relaxed_to_within_0.01_to_0.2_eV_a_cell": 0}, "structure": {"about": "Relaxed in r²SCAN+rVV10, in Cartesian Å, and without its 32 deepest atoms.", "cell": [[10.788, 0.0, 0.0], [-5.394, 9.343, 0.0], [0.0, 0.0, 27.0]], "added": ["F 0.00 3.11 10.19", "F -2.69 7.78 10.19", "F 5.40 3.11 10.19", "F 2.70 7.78 10.19", "F 5.39 9.34 9.97", "F 8.09 4.67 9.97", "F 2.70 4.67 9.97", "F 0.00 9.34 9.97"], "others": ["O 8.09 1.56 9.43", "O 5.39 6.23 9.43", "O 2.69 1.56 9.43", "O 0.00 6.23 9.43", "Ru 2.69 3.21 8.33", "Ru 0.00 7.88 8.33", "Ru 8.09 3.21 8.33", "Ru 5.39 7.88 8.33", "Ru 1.27 0.73 8.33", "Ru -1.43 5.41 8.33", "Ru 6.66 0.73 8.33", "Ru 3.96 5.41 8.33", "Ru 9.51 0.74 8.33", "Ru 4.12 0.74 8.33", "Ru 1.42 5.41 8.33", "Ru 6.82 5.41 8.33", "Ru 0.00 3.12 8.29", "Ru -2.70 7.79 8.29", "Ru 5.39 3.12 8.29", "Ru 2.70 7.79 8.29", "Ru 2.69 1.56 6.29", "Ru 0.00 6.23 6.29", "Ru 8.09 1.56 6.29", "Ru 5.39 6.23 6.29", "Ru -1.36 3.90 6.26", "Ru -4.06 8.57 6.26", "Ru 4.03 3.90 6.26", "Ru 1.34 8.57 6.26", "Ru 0.00 1.55 6.26", "Ru 1.36 3.90 6.26", "Ru -2.70 6.22 6.26", "Ru -1.34 8.57 6.26", "Ru 5.39 1.55 6.26", "Ru 6.75 3.90 6.26", "Ru 2.69 6.22 6.26", "Ru 4.05 8.57 6.26"]}, "run_times": ["r²SCAN+rVV10 relaxation of the starting surface in our DFT code, with other functionals' single points (68 atoms): 2,077 s on 16 vCPUs (AMD EPYC).", "r²SCAN+rVV10 relaxations of a gas in our DFT code, with other functionals' single points, 8 runs (1 to 6 atoms): 29 to 2,480 s each on 8 vCPUs (AMD EPYC, Intel Xeon).", "r²SCAN+rVV10 relaxations with the treatment undone, in our DFT code (68 atoms): 100 s on 32 vCPUs (AMD EPYC).", "r²SCAN+rVV10 relaxations of the surfaces that products leave behind, in our DFT code, with other functionals' single points, 2 runs (67 to 74 atoms): 899 to 9,627 s each on 32 vCPUs (AMD EPYC, Intel Xeon).", "basin hopping on the learned potentials PET-MAD-XS and PET-MAD-S (1.6), 3 runs (76 atoms): 1,057 to 1,597 s each on 16 vCPUs (AMD EPYC).", "random changes to structures, with no calculation: 4 s on 4 vCPUs (AMD EPYC).", "relaxations with a learned potential, and not DFT, 2 runs (76 atoms): 1 to 21 s each on one shared H100.", "r²SCAN+rVV10 relaxations of a coverage's candidates in our DFT code, with other functionals' single points, 2 runs (76 atoms): 2,301 to 4,129 s each on 32 vCPUs (AMD EPYC).", "a look for atoms to remove, on the learned potential PET-MAD-S (1.6): 22 s on 32 vCPUs (AMD EPYC 9755)."]}